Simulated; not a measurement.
{"formula": "CdZn3Se4", "space_group": "Amm2", "property": "infrared spectrum", "method": {"name": "r²SCAN+rVV10, from the harmonic vibrations at Γ and the Born charges, with the response to a field in r²SCAN", "program": "dft", "known_error": "In our tests of r²SCAN on 200 measured infrared and Raman lines of 41 crystals, half of the frequencies were within 1.6% and nine in ten within 7%, soft ones worst, but no intensity was compared with a measurement."}, "notes": ["By symmetry, the optical modes are 2A2, seen in Raman spectra alone; and 7A1 + 5B1 + 7B2, seen in both Raman and infrared spectra.", "Only a few kinds of bond are examined in naming a mode's motion, so it may also stretch others.", "The lines are at their harmonic, transverse frequencies. Stability away from Γ wasn't calculated. Intensities are areas, averaged over directions and for a mole of the formula as it's written. A relative one has the largest as 100, and is null where symmetry forbids the line. Brackets give the direction of the field that is absorbed. Only the main shares of the kinetic energy are given.", "The remaining notes are on the crystal's structure and ground state.", "The gap in r²SCAN+rVV10 is typically 20 to 30% too narrow, by our tests."], "caution": "Some of these results are doubtful; see the notes after them.", "structure": {"cell": {"a": 4.057, "b": 8.147, "c": 11.548}, "sites": [["Cd", "2a", 0, 0, 0], ["Zn", "2a", 0, 0, 0.4969], ["Zn", "4e", 0.5, 0.2486, 0.2477], ["Se", "2b", 0.5, 0, 0.3722], ["Se", "2b", 0.5, 0, 0.8606], ["Se", "4d", 0, 0.2381, 0.6284]], "relaxed_in": "r²SCAN+rVV10", "starting_structure": "a calculated one from the Materials Project"}, "values": {"infrared_active_lines": 19, "strongest_line_cm-1": 198, "its_intensity_km_per_mol": 311, "total_intensity_km_per_mol": 1357, "highest_polar_longitudinal_frequency_cm-1": 244, "lines": [{"frequency_cm-1": 38, "symmetry": "B1 (∥ a)", "relative_intensity": 0, "raman_active": true, "kinetic_energy": "Cd 47%, Se 37%, Zn 16%"}, {"frequency_cm-1": 45, "symmetry": "A1 (∥ c)", "relative_intensity": 0, "raman_active": true, "kinetic_energy": "Se 43%, Zn 31%, Cd 26%"}, {"frequency_cm-1": 47, "symmetry": "B2 (∥ b)", "relative_intensity": 0, "raman_active": true, "kinetic_energy": "Se 42%, Zn 33%, Cd 25%"}, {"frequency_cm-1": 50, "symmetry": "A2", "relative_intensity": null, "raman_active": true, "kinetic_energy": "Zn 51%, Se 49%"}, {"frequency_cm-1": 62, "symmetry": "B2 (∥ b)", "relative_intensity": 0, "raman_active": true, "kinetic_energy": "Zn 51%, Se 39%"}, {"frequency_cm-1": 66, "symmetry": "B1 (∥ a)", "relative_intensity": 0, "raman_active": true, "kinetic_energy": "Zn 60%, Se 39%"}, {"frequency_cm-1": 158, "symmetry": "B2 (∥ b)", "relative_intensity": 1, "raman_active": true, "kinetic_energy": "Zn 49%, Se 29%, Cd 21%"}, {"frequency_cm-1": 163, "symmetry": "A1 (∥ c)", "relative_intensity": 2, "raman_active": true, "kinetic_energy": "Zn 45%, Se 32%, Cd 22%"}, {"frequency_cm-1": 184, "symmetry": "A1 (∥ c)", "relative_intensity": 14, "raman_active": true, "kinetic_energy": "Zn 59%, Cd 24%, Se 17%"}, {"frequency_cm-1": 187, "symmetry": "A1 (∥ c)", "relative_intensity": 12, "raman_active": true, "kinetic_energy": "Se 86%", "motion": "stretches Zn–Se"}, {"frequency_cm-1": 189, "symmetry": "B1 (∥ a)", "relative_intensity": 25, "raman_active": true, "kinetic_energy": "Se 55%, Zn 44%", "motion": "stretches Zn–Se"}, {"frequency_cm-1": 191, "symmetry": "B1 (∥ a)", "relative_intensity": 87, "raman_active": true, "kinetic_energy": "Se 59%, Cd 28%", "motion": "stretches Cd–Se"}, {"frequency_cm-1": 193, "symmetry": "B2 (∥ b)", "relative_intensity": 87, "raman_active": true, "kinetic_energy": "Se 56%, Zn 38%", "motion": "stretches Zn–Se"}, {"frequency_cm-1": 198, "symmetry": "A1 (∥ c)", "relative_intensity": 100, "raman_active": true, "kinetic_energy": "Zn 50%, Se 50%", "motion": "stretches Zn–Se"}, {"frequency_cm-1": 199, "symmetry": "B2 (∥ b)", "relative_intensity": 32, "raman_active": true, "kinetic_energy": "Se 59%, Zn 32%", "motion": "stretches Zn–Se and Cd–Se"}, {"frequency_cm-1": 200, "symmetry": "B2 (∥ b)", "relative_intensity": 0, "raman_active": true, "kinetic_energy": "Se 61%, Zn 33%", "motion": "stretches Zn–Se"}, {"frequency_cm-1": 205, "symmetry": "A2", "relative_intensity": null, "raman_active": true, "kinetic_energy": "Se 51%, Zn 49%", "motion": "stretches Zn–Se"}, {"frequency_cm-1": 206, "symmetry": "A1 (∥ c)", "relative_intensity": 0, "raman_active": true, "kinetic_energy": "Se 58%, Zn 33%", "motion": "stretches Zn–Se and Cd–Se"}, {"frequency_cm-1": 208, "symmetry": "B1 (∥ a)", "relative_intensity": 34, "raman_active": true, "kinetic_energy": "Se 59%, Zn 37%", "motion": "stretches Zn–Se"}, {"frequency_cm-1": 215, "symmetry": "A1 (∥ c)", "relative_intensity": 15, "raman_active": true, "kinetic_energy": "Se 63%, Zn 37%", "motion": "stretches Zn–Se"}, {"frequency_cm-1": 219, "symmetry": "B2 (∥ b)", "relative_intensity": 26, "raman_active": true, "kinetic_energy": "Se 63%, Zn 32%", "motion": "stretches Zn–Se"}]}, "ground_state": {"method": "r²SCAN+rVV10", "program": "dft", "energy_above_hull_meV_per_atom": 19, "magnetic_order": "none"}, "notes_on_the_results": {"notes": ["The second strongest line, at 193 cm⁻¹, is 87% as strong as the strongest, so a small error could make them change places.", "The Born charges, as means over directions and each element's atoms, are 2.14 for Cd, 2.08 for Zn and −2.10 for Se.", "The remaining notes are on the crystal's structure and ground state.", "Another structure of this formula, one from the Materials Project in space group P-43m, lies 6 meV per atom below the crystal."]}, "run_times": {"this_property": ["r²SCAN+rVV10 finite-difference Γ-point phonons with their ground state (8 atoms, 120 k-points): 2.1 min on 16 vCPUs (AMD EPYC).", "r²SCAN DFPT permittivity and Born charges with their ground state (8 atoms, 120 k-points, 528-point k-mesh for the density and further k-points of its own for the field's response): 59 s on 16 vCPUs (AMD EPYC).", "Together these used 49 vCPU-minutes."]}}